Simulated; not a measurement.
{"formula": "Sc4Bi3Te", "space_group": "Cmmm", "property": "phonon-limited electrical resistivity", "method": {"name": "Harmonic phonons and their coupling to the electrons by linear response in r²SCAN, without spin–orbit coupling, and then the Boltzmann equation, whose result our own script scales to the converged plasma energy", "program": "dft", "known_error": "In our tests it gave 0.35 to 1.6 times the measured resistivities of 37 compounds, and typically 0.85 times."}, "notes": ["The mesh of phonons stands for a supercell 12 Å wide. The electrons' smearing of 0.4 eV, with which the phonons were calculated, can hide a weak charge-density wave. For the sums over the Fermi surface, the phonons and their coupling were interpolated onto a much denser mesh.", "The resistivity that is given without an axis is the inverse of the conductivity's mean over directions, the mean free path is a mean too, and the plasma energy a root mean square.", "Spin–orbit coupling is left out, which may matter with Bi.", "In our tests on 20 superconductors, λ in r²SCAN was typically 1.5 times the value inferred from experiment."], "caution": "Some of these results are doubtful; see the notes after them.", "values": {"resistivity_300K_microohm_cm": 25, "resistivity_by_axis_300K_microohm_cm": {"a": 26, "b": 24, "c": 26}, "resistivity_rise_300K_percent_per_K": 0.36, "resistivity_77K_microohm_cm": 3.8, "resistivity_of_8nm_wire_along_best_of_three_axes_300K_microohm_cm": 41, "current_weighted_mean_free_path_300K_nm": 11, "drude_lifetime_300K_fs": 19, "electronic_thermal_conductivity_by_wiedemann_franz_300K_W_per_m_K": 29, "plasma_energy_eV": 3.2, "plasma_energy_by_axis_eV": {"a": 3.2, "b": 3.2, "c": 3.2}, "root_mean_square_fermi_speed_1e6_m_per_s": 0.57, "states_of_both_spins_at_fermi_level_per_eV_per_atom": 0.33, "electron_phonon_coupling_lambda": 0.18, "transport_electron_phonon_coupling": 0.23, "phonon_energy_below_which_half_of_the_transport_coupling_lies_meV": 20, "phonon_energy_below_which_half_of_the_resistivity_at_77K_lies_meV": 19}, "structure": {"cell": {"a": 8.417, "b": 11.905, "c": 4.209}, "sites": [["Sc", "4g", 0.2523, 0, 0], ["Sc", "4j", 0, 0.2509, 0.5], ["Bi", "2c", 0.5, 0, 0.5], ["Bi", "4e", 0.25, 0.25, 0], ["Te", "2d", 0, 0, 0.5]], "relaxed_in": "r²SCAN+rVV10", "starting_structure": "a calculated one from the Alexandria database"}, "ground_state": {"method": "r²SCAN+rVV10", "program": "dft", "energy_above_hull_meV_per_atom": 13, "magnetic_order": "none"}, "notes_on_the_results": {"notes": ["The values aren't for the structure given, but for the one to which it relaxes again in r²SCAN without dispersion forces, where its volume is 1.4% larger.", "In μΩ cm, the resistivity is 1207 times the transport coupling, λ_tr, over the square of the plasma energy in eV, times 0.96 for how fully 300 K excites the phonons, and times 0.97 for the rest: the current favours the states that scatter least, and the bands change within kT of the Fermi level. The rise with temperature and the value at 77 K are by Ziman's formula, which at 77 K lay 10 to 80% above the full Boltzmann equation in our tests.", "The wire is a square one along b, the best of three directions at right angles, whose walls scatter every electron diffusely. Wires in other directions may differ: in our two tests on cubic metals, they gave up to 7% more in NiAl, and about twice as much in ReO₃.", "The mean free path isn't scaled to the converged plasma energy, and its convergence with the mesh for the Fermi surface wasn't checked. With an eighth of the points on the mesh for the Fermi surface, the resistivity comes out 2% lower, and changes by up to 3% along single directions, and the wire's differs by 2%. The full mesh's density of states is within 3% of the converged one. The phonons' own mesh wasn't refined. The phonons were calculated directly at none of the wavevectors that would double the primitive cell, so an instability there could be missed."]}, "run_times": {"this_property": ["r²SCAN single point, 2 runs (8 atoms): 8 s (54 k-points) and 17 s (432 k-points) on 4 vCPUs (AMD EPYC).", "r²SCAN relaxation (8 atoms, 225 k-points, 5 steps): 10 s on 16 vCPUs (AMD EPYC).", "r²SCAN DFPT electron–phonon coupling with its ground state, Boltzmann resistivity and Eliashberg equations (8 atoms, 243 k-points, 9-point q-mesh, 4,608-point fine k- and q-mesh): 14 min on 60 vCPUs (Intel Xeon).", "Together these used 14 vCPU-hours."]}}